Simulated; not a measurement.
{"formula": "Sr3CrSbO7", "space_group": "I4mm", "property": "dielectric response", "method": {"name": "r²SCAN+U (U = 1 eV on Cr) finite displacements for the vibrations and the Born charges, by forces and Berry phases, and HSE06 perturbation theory for the electronic permittivity, at 0 K, in its magnetic order and averaged over that order's domains", "program": "dft", "known_error": "In our tests of this method on magnetic insulators in which HSE06 gave a value, most of them with a U, the electronic permittivity was typically 5% from the measured one (12 crystals, whose mean errors reached 10%), and the static one typically 7% (15, many measured at room temperature, whose mean errors reached 21%)."}, "notes": ["Perturbation theory here doesn't take r²SCAN with spin, so the electronic permittivity is HSE06's, on the same structure.", "The indices and the reflectance, at normal incidence, hold well below the gap and above the vibrations, and the polarisability is by Clausius and Mossotti's relation.", "Tensors have x along a and y in the plane of a and b, and a Born tensor is that of the atom at its site's listed position, with a row for each direction of the field. An element's sites are numbered in the structure's order.", "The listed frequencies are harmonic, at Γ and transverse, with each degenerate set given once. Stability away from Γ wasn't calculated.", "The static permittivity is for a cell that keeps its shape, so it leaves out any part from a piezoelectric strain.", "The values leave out spin–orbit coupling.", "The remaining notes are on the crystal's structure and ground state.", "In our tests on oxides, the gap in r²SCAN with a U missed measured ones by 0.5 eV on average, and was about as often too wide as too narrow.", "r²SCAN+U can choose the wrong magnetic order, or give one to a crystal that really has none."], "caution": "Some of these results are doubtful; see the notes after them.", "structure": {"cell": {"a": 3.942, "c": 20.743}, "sites": [["Sr", "2a", 0, 0, 0], ["Sr", "2a", 0, 0, 0.1628], ["Sr", "2a", 0, 0, 0.3712], ["Cr", "2a", 0, 0, 0.5773], ["Sb", "2a", 0, 0, 0.7765], ["O", "2a", 0, 0, 0.483], ["O", "2a", 0, 0, 0.6845], ["O", "2a", 0, 0, 0.8719], ["O", "4b", 0, 0.5, 0.0828], ["O", "4b", 0, 0.5, 0.2808]], "relaxed_in": "r²SCAN+U (U = 1 eV on Cr)", "starting_structure": "a calculated one, made by putting other elements into a structure from the Materials Project or the Crystallography Open Database and relaxing it with the learned potential PET-OMat"}, "values": {"static_permittivity": 15.8, "electronic_permittivity": 3.83, "ionic_permittivity": 12.0, "refractive_index": 1.96, "principal_refractive_indices": [1.957, 1.957, 1.957], "birefringence": 0.0, "reflectance_below_the_gap": 0.105, "electronic_polarisability_Å3_per_formula_unit": 18.7, "static_permittivity_tensor": [[17.4, 0, 0], [0, 17.4, 0], [0, 0, 12.7]], "electronic_permittivity_tensor": [[3.83, 0, 0], [0, 3.83, 0], [0, 0, 3.83]], "born_charges_e": [{"site": "Sr1", "mean": 2.44, "tensor": [[2.46, 0, 0], [0, 2.46, 0], [0, 0, 2.4]]}, {"site": "Sr2", "mean": 2.52, "tensor": [[2.57, 0, 0], [0, 2.57, 0], [0, 0, 2.4]]}, {"site": "Sr3", "mean": 2.53, "tensor": [[2.29, 0, 0], [0, 2.29, 0], [0, 0, 3.01]]}, {"site": "Cr", "mean": 3.44, "tensor": [[3.76, 0, 0], [0, 3.76, 0], [0, 0, 2.81]]}, {"site": "Sb", "mean": 4.95, "tensor": [[5.31, 0, 0], [0, 5.31, 0], [0, 0, 4.23]]}, {"site": "O1", "mean": -2.22, "tensor": [[-1.76, 0, 0], [0, -1.76, 0], [0, 0, -3.12]]}, {"site": "O2", "mean": -2.04, "tensor": [[-1.65, 0, 0], [0, -1.65, 0], [0, 0, -2.82]]}, {"site": "O3", "mean": -2.15, "tensor": [[-1.9, 0, 0], [0, -1.9, 0], [0, 0, -2.64]]}, {"site": "O4", "mean": -2.43, "tensor": [[-3.84, 0, 0], [0, -1.94, 0], [0, 0, -1.51]]}, {"site": "O5", "mean": -2.31, "tensor": [[-3.72, 0, 0], [0, -1.59, 0], [0, 0, -1.62]]}], "infrared_active_frequencies_cm-1": [79, 104, 126, 128, 166, 179, 206, 220, 230, 252, 270, 284, 354, 376, 458, 542, 583, 620, 739, 746], "permittivity_that_each_adds": [0.35, 0.17, 1.46, 1.86, 2.78, 0.01, 0.13, 0.24, 0.04, 0.14, 1.35, 0.66, 0.66, 0.86, 0.11, 0.55, 0.31, 0.01, 0.04, 0.27], "other_optical_frequencies_cm-1": [248, 324], "highest_polar_longitudinal_frequency_cm-1": 813}, "ground_state": {"method": "r²SCAN+U", "program": "dft", "energy_above_hull_meV_per_atom": 22, "magnetic_order": "antiferromagnetic"}, "notes_on_the_results": {"notes": ["Of the 12.0 that the ions add to the mean permittivity, 2.78 comes from the vibration at 166 cm⁻¹ (kinetic energy 49% O, 26% Sr and 24% Cr), 1.86 from that at 128 cm⁻¹ (64% Sr, 23% Sb and 14% O) and 1.46 from that at 126 cm⁻¹ (43% Sr, 30% Sb and 24% O). The lowest vibration that adds 0.1 or more is at 79 cm⁻¹ (62% Sr, 17% Sb and 15% O), and adds 0.35. The polar vibrations' mean frequency, weighted by what each adds and taken over inverse squares, is 167 cm⁻¹.", "The lowest optical vibration's kinetic energy is 62% Sr, 17% Sb and 15% O, and the highest one's 95% O.", "Where the gap without exact exchange is narrow or closed, as it is here, HSE06's electronic permittivity can be far off.", "For comparison, the crystal was relaxed again and calculated wholly in PBEsol, with a U of 2.8 eV on Cr. Its volume there is 0.9% smaller. Its gap on the k-mesh is then 0.44 eV. That gives a mean electronic permittivity of 4.57 and a static one of 18.5, with the lowest vibration at 73 cm⁻¹. That relaxation, and any run in PBEsol with phonons or Berry phases, count in this record's times, but not in its values."]}, "run_times": {"this_property": ["r²SCAN+U finite-difference Γ-point phonons with their ground state (24 atoms, 72 k-points, spin-polarised): 13 min on 16 vCPUs (AMD EPYC).", "r²SCAN+U single point with Berry-phase polarisation, 31 runs (24 atoms, 7×7×7 k-mesh, spin-polarised): 45 s to 5.7 min each on 16 vCPUs, summing to 52 min.", "HSE06 single point (24 atoms, 36 k-points, spin-polarised): 87 s on 16 vCPUs (AMD EPYC).", "HSE06 DFPT permittivity and Born charges with their ground state (24 atoms, 36 k-points, further k-points of its own for the field's response, spin-polarised): 6.4 min on 32 vCPUs (AMD EPYC).", "PBEsol+U single point, 4 runs (24 atoms, spin-polarised): from 14 s (20 k-points, light settings) to 29 s (36 k-points) on 4 vCPUs (AMD EPYC), summing to 79 s.", "PBEsol+U single point, 2 runs (24 atoms, spin-polarised): 29 s (189 k-points) and 30 s (160 k-points) on 16 vCPUs (AMD EPYC).", "PBEsol+U search for the lowest filling of the orbitals, 2 runs (24 atoms, 15 k-points, spin-polarised, light settings): 11 to 14 s each on 4 vCPUs (AMD EPYC).", "PBEsol+U relaxation (24 atoms, 72 k-points, spin-polarised, 8 steps): 37 s on 16 vCPUs (AMD EPYC).", "PBEsol+U single point with band energies, 2 runs (24 atoms, 189 k-points, spin-polarised): 26 s (bands at 10 k-points) and 44 s (bands at 80 k-points) on 16 vCPUs (AMD EPYC).", "PBEsol+U DFPT Γ-point phonons, permittivity and Born charges with their ground state (24 atoms, 189 k-points, further k-points of its own for the field's response, spin-polarised): 6.8 min on 16 vCPUs (AMD EPYC).", "Together these used 24 vCPU-hours."]}}